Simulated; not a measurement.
{"film": "amorphous In–Ga oxide (In:Ga = 3:1)", "defect": "an oxygen vacancy", "method": "Plane-wave PAW DFT in VASP 6.6.1, with the potentials In_d, Ga_d_GW, Zn, O and H, at 450 eV, in a periodic amorphous cell of about 72 metal atoms, made self-consistent at the one k-point (¼, ¼, ¼). Each run begins with a rough one in PBEsol, which in a charged cell gives a BRMIX warning, as it starts from neutral atoms. Every run is a single point at a structure that r²SCAN relaxed in our DFT code, in a cell that a learned potential had quenched. A defect's structure is a minimum from a search about one site. It needn't be the lowest there, nor its charge the stable one. The cell has one defect for about 100 O, and a uniform background cancels any charge. Its O are matched to the perfect film's by the least movement, which also names any vacant site, and a distance from the defect is from the nearest of that site and its H. r²SCAN and LAK are meta-GGAs, and HSE06 is a screened hybrid. A shift is a core electron's binding energy, as XPS sees it, less its element's mean in the perfect cell. An initial-state shift has no hole, and is that of the depth of r²SCAN's 1s level, for the metals too. A shift with the hole comes from the cost in total energy of taking an electron from one atom's O 1s, In 3d, Ga 2p or Zn 2p shell and out of the cell, while the valence electrons relax, without spin, and the atoms and the other core electrons are held. That cost less the 1s level's depth is set against its mean over eight O, or two atoms of that metal, drawn at random from the perfect cell, and the difference is added to the initial-state shift. A defect's cell is aligned with the perfect one on the levels of the half of the atoms that lie furthest from the defect. The atoms described are any hydroxyl's O, the nearest metal to any H on metal and, where electrons are trapped, the nearby metal or pair of metals whose spheres gain most s electrons in r²SCAN. Beside an H, those must also match the metals that hold the electrons in our DFT code. If that leaves no O or no metal, the most changed one is added, which is that within 4 Å whose 1s level the defect moves most, up or down. In, Ga and Zn count as bonded to O within 2.65, 2.35 and 2.5 Å, and to H within 2.45, 2.2 and 2.25, and H to O within 1.3.", "film's_making": "The film is modelled by 8 cubic, periodic and stoichiometric cells of 180 atoms, with no surface and no hydrogen of their own. A learned potential cooled each from a melt, at 10 K/ps from 1,900 to 700 K, at no pressure. r²SCAN relaxed the cells to zero pressure, though a cube keeps a shear stress of about 1 GPa, and aged them: it put a vacancy (neutral, and +2) or a proton at each O, or a hydride beside each metal atom, relaxed, undid that and relaxed again, and kept any form that was over 0.04 eV lower with no O–O or metal–metal bond. A wider search can still find lower ones. A sputtered or ALD film isn't made so, and its structure may differ.", "known_errors": "An initial-state shift can have the wrong sign beside a defect: in our first 450 or so defects, r²SCAN's hole added 0.4 to 1.0 eV at a hydroxyl, and took 0.3 to 1.0 eV from a metal with trapped electrons, 0.2 ± 0.1 from a hydride's metal and 0.1 ± 0.2 from an O beside a vacancy. Beside a charged defect that was alone, with no free carriers, the shifts would be roughly 0.2 eV higher for each positive charge and lower for each negative one, which can be 100% of them, and that isn't added. The few drawn atoms leave the zero of the shifts with a hole unsure by about 0.04 eV, or 8% of a shift of 0.5 eV. In five defects' cells, a cutoff of 600 eV or four k-points moved r²SCAN's shifts by at most 0.01 eV, or 2% of their mean size. Between gases, such shifts were within about 5% of those of PySCF with all electrons, though each metal had only two or three gases. No larger cell was tried, and no second code has repeated a film.", "lab_check": "Against hydroxyls' measured O 1s shifts in eight crystalline hydroxides and oxyhydroxides, r²SCAN's were 14% (0.16 eV) off on average, mostly too small, which passes our bar of 25%. LAK's and HSE06's were 12% off. In amorphous InGaZnO₄, ZnGa₂O₄ and ZnAl₂O₄, seven separations of O 1s from a metal's line, less the same in that metal's own oxide, were 92% (0.23 eV) off in r²SCAN, which misses that bar, though the sources themselves scatter by 0.1 to 0.3 eV. The shifts of metal–metal bonds in GaSe and InSe had the right sign and were 33% too small, but are too few for a test. No shift at a vacancy or a hydride was checked.", "series": "XPS shifts: oxygen vacancies in amorphous In–Ga oxide (In:Ga = 3:1)", "cell": {"name": "cell 3, site 144, from a later search", "atoms_with_no_defect": "In54 Ga18 O108", "side_Å": 13.35, "film's_density_g/cm³": 6.51}, "charge": "+2", "metals_about_the_vacant_site_in_the_perfect_film": "In3Ga", "atoms_within_4_Å_of_the_defect_or_described_below,_by_their_numbers_in_this_cell,_xyz_in_Å": "the vacant site: 0.00 0.00 0.00; Ga 71: 1.62 0.43 -1.17; O 98: 0.33 1.84 -1.21; O 143: 1.88 -1.21 -0.12; In 40: 0.82 -1.28 1.76; O 96: -2.35 0.02 0.52; O 151: 0.22 0.50 2.50; In 37: -1.95 -1.73 -0.60; In 30: -1.37 1.62 1.86; O 162: -0.72 -2.50 1.15; O 92: 1.21 -0.39 -2.76; In 16: -2.43 1.62 -1.07; O 120: -2.16 -0.17 -2.28; O 111: -0.70 -3.17 -1.52; O 160: 3.27 1.20 -1.03; O 145: -2.19 2.90 0.53; O 154: 2.23 2.83 1.05; In 3: 0.91 -2.49 -2.77; In 35: 1.44 3.65 -0.69", "atoms": [{"line": "O 1s of atom 143", "is": "the most changed O within 4 Å", "neighbours_(and_how_many_O_each_metal_has)": "Ga at 1.96 Å (4 O), Ga at 1.97 Å (4 O), In at 2.17 Å (4 O)", "from_the_defect_Å": 2.24, "in_the_perfect_film": "Ga at 1.82 Å (4 O), In at 2.23 Å (5 O), In at 2.24 Å (5 O)", "moved_from_there_Å": 0.87, "initial-state_shift_in_r²SCAN_eV": 1.11, "of_which_the_change_from_the_perfect_film_eV": 0.86, "shift_with_the_hole_eV": {"r²SCAN": 1.07, "LAK": 1.12, "HSE06": 1.1}}, {"line": "Ga 2p of atom 71", "is": "the most changed metal within 4 Å", "neighbours": "O at 1.83, 1.84, 1.91 and 1.97 Å; nearest metal Ga at 3.17 Å", "from_the_defect_Å": 2.04, "in_the_perfect_film": "O at 1.84, 1.86, 1.86 and 1.87 Å; nearest metal Ga at 3.21 Å", "moved_from_there_Å": 0.54, "initial-state_shift_in_r²SCAN_eV": 0.57, "of_which_the_change_from_the_perfect_film_eV": 0.54, "shift_with_the_hole_eV": {"r²SCAN": 0.55, "LAK": 0.58, "HSE06": 0.58}}], "other_atoms_within_4_Å": {"columns": "the atom (and its neighbours), its distance from the defect in Å, its initial-state shift in r²SCAN, and the change in that from the perfect film, in eV", "rows": ["O 98 (In2Ga) 2.23 0.36 0.49", "In 40 (4 O, was 5 O) 2.33 0.46 0.33", "O 96 (In3Ga) 2.41 0.58 0.46", "O 151 (In2Ga) 2.56 0.31 0.59", "In 37 (5 O, was 6 O) 2.67 0.61 0.41", "In 30 (5 O, was 6 O) 2.82 0.20 0.12", "O 162 (In4) 2.84 0.60 0.44", "O 92 (InGa2) 3.04 0.42 0.20", "In 16 (5 O) 3.11 0.00 -0.10", "O 120 (In4) 3.14 0.38 -0.03", "O 111 (In4) 3.59 0.81 0.29", "O 160 (In2Ga) 3.63 0.21 0.01", "O 145 (In3) 3.67 0.11 0.03", "O 154 (In3) 3.75 -0.50 -0.11", "In 3 (5 O) 3.83 0.66 0.27", "In 35 (5 O) 3.98 0.09 0.17"]}, "initial-state_shifts_in_r²SCAN_of_the_cell's_107_O": {"mean_change_from_the_perfect_film_of_the_11_within_4_Å_eV": 0.29, "greatest_eV": {"here": 1.11, "at_the_same_sites_in_the_perfect_film": 0.73}, "number_over_+0.8_eV": {"here": 4, "at_the_same_sites_in_the_perfect_film": 0}}, "rough_addition_to_the_shifts_beside_the_defect_if_it_were_alone,_with_no_background_or_free_carriers,_as_a_point_charge_in_the_film's_calculated_static_permittivity_eV": 0.34, "mean_seconds_for_one_hole_on_16_vCPUs,_with_the_last_two_starting_from_r²SCAN's_orbitals": {"the start in PBEsol": 272, "r²SCAN": 454, "LAK": 653, "HSE06": 2408}, "run_times": ["r²SCAN ground state, with core levels and field gradients, in VASP, 2 runs (179 to 180 atoms): 659 to 660 s each on 16 vCPUs (Intel Xeon).", "single points with a core hole in r²SCAN, then LAK, then HSE06, in VASP, 2 runs (179 atoms): 3,444 to 4,130 s each on 16 vCPUs (AMD EPYC).", "LAK ground state, with core levels and field gradients, in VASP (179 atoms): 967 s on 16 vCPUs (AMD EPYC).", "HSE06 ground state, with core levels and field gradients, in VASP (179 atoms): 3,752 s on 16 vCPUs (AMD EPYC)."]}